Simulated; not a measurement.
{"formula": "Ba2MgAu4Ge3", "space_group": "P-4m2", "property": "electric field gradients and quadrupole couplings", "method": {"name": "r²SCAN", "program": "dft", "known_error": "In our tests on 74 crystals, 83 quadrupole couplings of various elements lay typically 10% from the measured ones, and within 25% four times in five, though small ones can be far off."}, "notes": ["Spin–orbit coupling is left out, which can move the gradients at and beside Au. In our tests it moved some heavy elements' by next to nothing, and Bi's in Bi₂Se₃ by over half."], "caution": "Some of these results are doubtful; see the notes after them.", "structure": {"cell": {"a": 4.609, "c": 10.861}, "sites": [["Ba", "2g", 0, 0.5, 0.2584], ["Mg", "1a", 0, 0, 0], ["Au", "1c", 0.5, 0.5, 0.5], ["Au", "1d", 0, 0, 0.5], ["Au", "2g", 0, 0.5, 0.8702], ["Ge", "1b", 0.5, 0.5, 0], ["Ge", "2g", 0, 0.5, 0.6255]], "relaxed_in": "r²SCAN", "starting_structure": "a calculated one from the Alexandria database"}, "values": {"sites": null}, "ground_state": {"method": "r²SCAN", "program": "dft", "energy_above_hull_meV_per_atom": 41, "magnetic_order": "none"}, "notes_on_the_results": {"notes": ["The gradients are for atoms at rest. Vzz is the tensor's principal value of largest size, in 10²¹ V/m², and η its asymmetry. C_Q is the size of eQVzz/h, for ¹⁹⁷Au, which has spin 3/2 and Q = +547 mb (Stone, IAEA, INDC(NDS)-0833, 2021). A site's number counts its element's sites in the structure's order. None is given as a value, since a gradient at Au didn't settle.", "At Au1, Vzz = +0.39 along c and η = 0, so ¹⁹⁷Au has C_Q = 5.21 MHz and its NQR line at 2.60 MHz. A coarser mesh of k-points changes it by 11%.", "The gradient at Au2 didn't settle, since its Vzz of about −0.07 changes by 0.07 on a coarser mesh of k-points.", "At Au3, Vzz = +27.2 at right angles to c and η = 0.20, so ¹⁹⁷Au has C_Q = 360 MHz and its NQR line at 181 MHz.", "By Löwdin's projections, Au1's d orbitals hold 9.61 electrons, and dxy + dx²−y² − (dxz + dyz)/2 − dz² is +0.02, with z along the axis of Vzz; Au3's d orbitals hold 9.65 electrons, and dxy + dx²−y² − (dxz + dyz)/2 − dz² is −0.03, with z along the axis of Vzz. These counts move charge from anions to cations, so they compare only between sites with like neighbours, and to about 0.03 electron. A positive imbalance makes Vzz more positive, but uneven p orbitals, which aren't counted, often outweigh it.", "Vzz at other sites: Ba −2.87, Mg +1.18, Ge1 −1.23, Ge2 +2.84 (with η = 0.82, so of unsure sign).", "At another element's site that isn't called unsure, a coarser mesh of k-points may change the gradient by up to a quarter, or by 0.04 × 10²¹ V/m² where it is small."]}, "run_times": {"this_property": ["r²SCAN single point with electric field gradients (10 atoms, 1,690 k-points, 800 eV cutoff): 96 s on 16 vCPUs (AMD EPYC).", "r²SCAN single point with electric field gradients (10 atoms, 784 k-points, 800 eV cutoff): 3.7 min on 4 vCPUs (AMD EPYC).", "r²SCAN single point (10 atoms, 384 k-points): 56 s on 4 vCPUs (AMD EPYC).", "Together these used 44 vCPU-minutes."]}}